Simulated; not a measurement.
{"material": "amorphous SiO₂/largely crystalline HfO₂ with an oxide layer of 50% Ce and 50% Po", "family": "dipole layers between amorphous silica and largely crystalline hafnia", "design": {"dopant": "Ce", "codopant": "Po", "share": 50}, "added_cations_1e14_per_cm2": {"Ce": 3.63, "Po": 3.63}, "method": "Learned potentials made this structure. NEP89 quenched the two films, and PET-MAD relaxed them, and then, with every mass set to 25 u, melted the middle of the stack at 5000 K, held it at 3200 K for 4.5 ps, cooled it to 1400 K in 9 ps and then to 100 K, and relaxed it. r²SCAN at 500 eV (PAW, Γ point, dipole correction) then relaxed it for up to 12 steps, towards 0.12 eV/Å. Atoms tagged 0 stayed where the potentials put them, and those tagged 2 moved as one body. The undoped stacks' and crystalline oxides' values were calculated beforehand in the DFT code, with the same PAW files. A threshold shift is the vacuum step of a blank, which is the same stack with a layer of HfO₂, less this stack's.", "check_against_measurements": "This method missed its check: for six elements, differences between mean shifts were 0.32 V off, where 0.25 was allowed and predicting no change gives 0.44. That supports a large change's direction, and not its size. The other quantities are unchecked. No measured shift was compared for Ce. No measured shift was compared for Po.", "limits": "There is no silicon channel, gate metal or fixed charge, and the layer was put at the interface by hand. The potentials have no explicit long-range electrostatics. PET-MAD's energies favour large dipoles more than r²SCAN's do, so it probably exaggerates differences between layers. The slab's free faces can set its gap. The melt's height is fixed by an assumed volume for each oxide, which the added thickness mostly repeats.", "note": "This is one small glass. Its step scatters from glass to glass by 0.6 to 1.2 V, depending on the layer, so only the mean of many is a prediction. A state's shares are as the DFT code divides it among the atoms, and another division would give other shares.", "zero_of_the_shifts": "The blank only adds HfO₂ to HfO₂, which should shift nothing, yet its vacuum step lies 0.26 ± 0.05 V from that of the stack with no layer, for an unknown cause. So the zero of these shifts is unsure by about that much, and those from the blank were mostly more negative than the measured ones.", "threshold_shift_of_all_cells_V": {"mean": -0.741, "standard_error": 0.06, "cells": 122, "mean_from_the_stack_with_no_layer": -0.474}, "r2SCAN": {"vacuum_step_hafnia_less_silica_eV": -0.907, "slab_gap_eV": 1.518, "highest_filled_state_shares": {"O": 0.83, "Si": 0.0, "Hf": 0.04, "Ce": 0.13, "Po": 0.0}, "lowest_empty_state_shares": {"O": 0.05, "Si": 0.0, "Hf": 0.0, "Ce": 0.95, "Po": 0.0}, "threshold_shift_V": -0.954, "largest_force_left_eV_per_angstrom": 0.077, "dopants": {"Ce": {"effective_coordination_number": 5.56, "oxygen_bond_angstrom": 2.247, "share_of_its_oxygens_on_Si": 0.41, "share_of_its_oxygens_on_Hf": 0.59}, "Po": {"effective_coordination_number": 4.25, "oxygen_bond_angstrom": 2.127, "share_of_its_oxygens_on_Si": 0.2, "share_of_its_oxygens_on_Hf": 0.47}}, "Si_O_Si_bridges": 41, "oxygens_on_one_Si": 14, "O_O_bonds": 0}, "structure_from_the_learned_potentials": {"cell_angstrom": [10.5, 10.5, 29.0], "elements": "O O O O Si O Si O O O O O Si O O Si Si Si O Si Si O O O Si O Si O O Si O O O Si O O O O O Si Si O O Si O O O O O Si Si O O O O O O Si Si O Si O O O Si Si O O Si O O Si O Hf Hf O O O O O O O O O O O O Hf O O Hf Hf O O O Hf Hf O O Hf O Hf Hf O Hf Hf Hf Hf O O Hf O Hf O O O O O O O O O O Hf O O O O Hf Hf Hf Hf O O O O Hf O Hf O O Hf O O O O O O Ce Ce O O O O O O O O Ce Po Po Ce Po O Po O O O", "tags": "010011110010000101000110111100010010000011101100100010111111000110101101212112222211122112221222111211121121112222121111211121222112122222212111111111111111111111111111", "positions_angstrom": [[7.958, 3.794, 7.425], [6.21, 8.521, 9.769], [5.118, 6.359, 5.125], [9.864, 5.05, 5.874], [2.922, 9.6, 9.375], [0.87, 2.729, 9.612], [6.821, 2.978, 13.242], [7.946, 8.88, 11.687], [9.252, 0.925, 7.576], [0.346, 1.408, 5.443], [5.162, 9.895, 12.859], [6.62, 9.999, 7.439], [1.799, 3.466, 8.387], [5.679, 4.941, 7.214], [5.818, 0.955, 5.266], [1.573, 7.611, 11.114], [1.825, 1.175, 6.121], [7.143, 7.752, 10.84], [1.164, 7.209, 6.332], [4.845, 2.131, 5.817], [5.746, 4.946, 5.581], [6.592, 3.326, 9.477], [5.291, 1.447, 10.728], [1.703, 10.051, 6.126], [0.879, 1.259, 10.346], [10.453, 4.009, 15.731], [5.543, 5.572, 12.413], [2.851, 2.185, 14.08], [5.318, 7.782, 7.455], [0.31, 5.913, 6.906], [3.46, 8.271, 5.78], [7.7, 2.63, 14.593], [8.858, 8.914, 8.605], [5.643, 9.071, 8.388], [2.849, 8.52, 10.579], [2.117, 8.838, 8.205], [7.311, 4.863, 5.116], [4.976, 3.59, 5.065], [1.847, 2.175, 7.409], [2.095, 8.552, 6.607], [9.486, 7.517, 9.195], [2.796, 10.202, 13.111], [7.673, 0.802, 9.678], [9.296, 1.217, 5.947], [6.721, 4.531, 12.85], [3.013, 4.119, 9.282], [4.357, 10.012, 8.706], [9.771, 6.56, 7.931], [4.61, 5.058, 11.175], [6.4, 3.652, 7.898], [5.002, 7.804, 5.855], [8.697, 2.614, 5.371], [2.114, 6.046, 11.126], [8.28, 0.032, 5.397], [10.206, 0.27, 9.858], [7.646, 3.079, 17.383], [0.342, 7.653, 10.042], [8.919, 0.057, 8.9], [6.777, 1.978, 10.388], [8.28, 6.878, 10.08], [6.719, 10.214, 5.802], [3.318, 1.574, 5.543], [5.481, 2.404, 7.327], [7.475, 2.303, 11.862], [7.662, 2.039, 16.152], [8.514, 4.124, 5.928], [2.331, 0.534, 9.921], [6.064, 8.851, 5.177], [3.056, 4.72, 10.837], [6.274, 6.891, 11.855], [1.253, 4.799, 7.638], [4.029, 9.558, 13.982], [6.32, 2.445, 22.112], [8.759, 9.515, 19.758], [7.785, 2.442, 23.504], [10.067, 0.637, 20.303], [0.471, 1.517, 14.74], [1.067, 5.945, 22.115], [1.067, 9.45, 22.111], [1.07, 2.448, 22.121], [9.043, 9.458, 21.914], [3.831, 7.699, 23.87], [4.407, 9.867, 18.168], [7.685, 0.934, 19.564], [4.073, 10.461, 15.378], [6.637, 4.19, 23.934], [3.794, 9.459, 21.915], [0.764, 10.067, 13.457], [9.325, 9.716, 13.95], [3.829, 4.197, 23.881], [5.207, 7.693, 22.405], [7.79, 5.942, 23.503], [7.112, 9.421, 18.202], [1.392, 7.698, 23.923], [9.045, 2.446, 21.922], [5.201, 0.695, 22.404], [6.191, 4.15, 18.428], [7.687, 3.927, 19.882], [2.594, 4.392, 15.361], [10.451, 0.698, 22.406], [4.942, 0.651, 20.287], [6.28, 7.5, 18.426], [3.274, 9.733, 19.836], [6.642, 7.693, 23.93], [3.661, 5.987, 19.85], [6.007, 0.628, 18.49], [7.79, 9.447, 23.5], [3.513, 2.564, 19.862], [2.514, 4.28, 19.479], [4.864, 2.415, 18.323], [2.539, 5.945, 23.5], [6.317, 9.444, 22.115], [2.538, 2.446, 23.509], [9.077, 4.197, 23.877], [6.815, 9.036, 14.665], [1.386, 0.695, 23.933], [2.639, 3.495, 11.808], [4.793, 5.758, 18.218], [10.264, 5.968, 18.239], [7.327, 5.797, 18.418], [9.076, 0.694, 23.879], [2.378, 0.964, 19.929], [4.984, 4.208, 20.287], [8.838, 5.822, 19.815], [6.634, 0.695, 23.929], [2.239, 7.12, 17.039], [3.828, 0.698, 23.877], [1.389, 4.199, 23.935], [10.454, 7.698, 22.402], [9.127, 2.468, 19.814], [0.871, 7.79, 18.518], [10.453, 4.195, 22.409], [4.931, 7.81, 16.802], [9.044, 5.948, 21.918], [9.082, 7.699, 23.871], [3.797, 5.943, 21.918], [2.538, 9.45, 23.499], [3.794, 2.45, 21.923], [5.202, 4.192, 22.409], [10.265, 7.718, 20.267], [6.318, 5.941, 22.118], [3.242, 8.965, 16.616], [5.041, 7.609, 20.158], [5.29, 4.124, 16.282], [1.93, 9.546, 18.137], [1.006, 8.316, 12.454], [2.297, 2.114, 16.966], [1.309, 9.696, 15.491], [4.257, 2.337, 15.792], [3.706, 1.541, 12.11], [9.822, 9.098, 18.06], [3.556, 8.15, 14.627], [5.367, 2.318, 13.534], [7.786, 7.691, 19.936], [0.879, 1.149, 11.976], [8.789, 0.877, 16.343], [4.689, 5.832, 13.739], [10.159, 4.232, 20.356], [8.413, 9.038, 16.144], [7.352, 10.171, 13.134], [0.649, 0.832, 16.754], [4.149, 6.034, 15.755], [0.954, 4.326, 17.506], [10.377, 2.73, 18.179], [1.188, 3.427, 14.124], [2.449, 7.66, 19.825], [6.265, 1.182, 16.415], [7.653, 7.383, 16.649]]}, "structure_after_r2SCAN": {"cell_angstrom": [10.5, 10.5, 29.0], "elements": "O O O O Si O Si O O O O O Si O O Si Si Si O Si Si O O O Si O Si O O Si O O O Si O O O O O Si Si O O Si O O O O O Si Si O O O O O O Si Si O Si O O O Si Si O O Si O O Si O Hf Hf O O O O O O O O O O O O Hf O O Hf Hf O O O Hf Hf O O Hf O Hf Hf O Hf Hf Hf Hf O O Hf O Hf O O O O O O O O O O Hf O O O O Hf Hf Hf Hf O O O O Hf O Hf O O Hf O O O O O O Ce Ce O O O O O O O O Ce Po Po Ce Po O Po O O O", "tags": "010011110010000101000110111100010010000011101100100010111111000110101101212112222211122112221222111211121121112222121111211121222112122222212111111111111111111111111111", "positions_angstrom": [[7.958, 3.794, 7.425], [6.206, 8.524, 9.766], [5.118, 6.359, 5.125], [9.864, 5.05, 5.874], [2.926, 9.605, 9.362], [0.878, 2.75, 9.607], [6.964, 2.996, 13.143], [8.015, 8.874, 11.596], [9.252, 0.925, 7.576], [0.346, 1.408, 5.443], [5.278, 9.891, 12.626], [6.62, 9.999, 7.439], [1.799, 3.466, 8.387], [5.679, 4.941, 7.214], [5.818, 0.955, 5.266], [1.606, 7.588, 11.087], [1.825, 1.175, 6.121], [7.161, 7.751, 10.808], [1.164, 7.209, 6.332], [4.845, 2.131, 5.817], [5.746, 4.946, 5.581], [6.644, 3.353, 9.467], [5.406, 1.444, 10.656], [1.703, 10.051, 6.126], [0.914, 1.276, 10.328], [10.58, 4.134, 15.524], [5.594, 5.535, 12.273], [2.999, 2.154, 13.932], [5.318, 7.782, 7.455], [0.31, 5.913, 6.906], [3.46, 8.271, 5.78], [7.908, 2.639, 14.442], [8.858, 8.914, 8.605], [5.643, 9.071, 8.388], [2.859, 8.524, 10.554], [2.117, 8.838, 8.205], [7.311, 4.863, 5.116], [4.976, 3.59, 5.065], [1.847, 2.175, 7.409], [2.095, 8.552, 6.607], [9.489, 7.51, 9.194], [2.893, 10.175, 12.877], [7.739, 0.794, 9.662], [9.296, 1.217, 5.947], [6.81, 4.547, 12.741], [3.064, 4.098, 9.204], [4.357, 10.012, 8.706], [9.771, 6.56, 7.931], [4.732, 5.063, 10.968], [6.4, 3.652, 7.898], [5.002, 7.804, 5.855], [8.697, 2.614, 5.371], [2.198, 6.044, 11.033], [8.28, 0.032, 5.397], [10.27, 0.257, 9.833], [7.824, 2.905, 17.268], [0.342, 7.638, 10.05], [8.969, 0.044, 8.894], [6.876, 1.997, 10.335], [8.27, 6.847, 10.044], [6.719, 10.214, 5.802], [3.318, 1.574, 5.543], [5.481, 2.404, 7.327], [7.622, 2.335, 11.77], [7.861, 1.951, 15.959], [8.514, 4.124, 5.928], [2.36, 0.556, 9.887], [6.064, 8.851, 5.177], [3.153, 4.737, 10.735], [6.296, 6.918, 11.852], [1.253, 4.799, 7.638], [4.139, 9.514, 13.719], [6.536, 2.398, 21.803], [8.94, 9.466, 19.474], [8.0, 2.395, 23.196], [10.263, 0.594, 19.956], [0.64, 1.527, 14.702], [1.282, 5.898, 21.806], [1.283, 9.402, 21.803], [1.285, 2.401, 21.813], [9.258, 9.411, 21.606], [4.047, 7.652, 23.562], [4.581, 9.878, 17.861], [7.842, 0.848, 19.361], [4.211, 10.427, 15.103], [6.853, 4.143, 23.625], [4.01, 9.412, 21.607], [0.885, 10.069, 13.391], [9.427, 9.841, 13.715], [4.045, 4.15, 23.573], [5.423, 7.646, 22.097], [8.005, 5.895, 23.195], [7.312, 9.369, 17.911], [1.608, 7.651, 23.615], [9.261, 2.399, 21.614], [5.417, 0.648, 22.095], [6.372, 4.104, 18.195], [7.864, 3.911, 19.669], [2.718, 4.272, 15.333], [10.667, 0.651, 22.098], [5.137, 0.595, 19.984], [6.503, 7.434, 18.108], [3.49, 9.679, 19.566], [6.858, 7.646, 23.621], [3.862, 5.959, 19.568], [6.217, 0.57, 18.204], [8.005, 9.4, 23.192], [3.686, 2.502, 19.561], [2.729, 4.247, 19.156], [5.063, 2.358, 18.048], [2.755, 5.898, 23.192], [6.532, 9.397, 21.807], [2.754, 2.399, 23.2], [9.293, 4.15, 23.569], [6.947, 9.018, 14.474], [1.601, 0.648, 23.624], [2.758, 3.526, 11.722], [5.01, 5.729, 17.946], [10.439, 5.958, 17.941], [7.545, 5.715, 18.114], [9.292, 0.647, 23.57], [2.573, 0.894, 19.695], [5.171, 4.152, 19.985], [9.025, 5.765, 19.525], [6.85, 0.648, 23.621], [2.419, 7.06, 16.76], [4.043, 0.651, 23.569], [1.604, 4.152, 23.627], [10.67, 7.651, 22.093], [9.255, 2.411, 19.514], [1.049, 7.742, 18.245], [10.669, 4.148, 22.101], [5.074, 7.784, 16.559], [9.26, 5.901, 21.609], [9.297, 7.652, 23.562], [4.012, 5.896, 21.609], [2.754, 9.403, 23.19], [4.01, 2.403, 21.615], [5.417, 4.144, 22.1], [10.468, 7.69, 19.973], [6.534, 5.894, 21.81], [3.426, 8.951, 16.354], [5.232, 7.581, 19.86], [5.49, 4.081, 16.058], [2.112, 9.508, 17.893], [1.077, 8.25, 12.457], [2.502, 1.981, 16.885], [1.422, 9.645, 15.332], [4.405, 2.288, 15.647], [3.799, 1.562, 11.994], [10.022, 9.057, 17.765], [3.712, 8.102, 14.37], [5.54, 2.281, 13.426], [7.985, 7.629, 19.627], [0.937, 1.221, 11.948], [8.978, 0.792, 16.162], [4.612, 5.652, 13.519], [10.373, 4.168, 20.004], [8.638, 8.929, 15.85], [7.414, 10.196, 12.984], [0.818, 0.759, 16.734], [4.254, 5.978, 15.574], [1.09, 4.282, 17.302], [10.512, 2.622, 17.863], [1.298, 3.367, 14.018], [2.643, 7.602, 19.529], [6.442, 1.122, 16.124], [7.757, 7.314, 16.349]]}, "run_times": ["melt and quench of 2 cells with the learned potential PET-MAD, 64 runs (168 atoms): 2,161 to 6,933 s each on 4 vCPUs (AMD EPYC, Intel Xeon).", "r²SCAN relaxation, 127 runs (168 atoms): 713 to 6,654 s each on 16 vCPUs (AMD EPYC, Intel Xeon).", "HSE06 single point, 4 runs (168 atoms): 959 to 1,657 s each on 16 vCPUs (AMD EPYC, Intel Xeon).", "r²SCAN relaxation, with no result as it passed its time limit: 21,604 s on 16 vCPUs (Intel Xeon)."]}